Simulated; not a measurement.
{"formula": "CaAgBi", "space_group": "P6_3mc", "property": "band gap under pressure", "method": {"name": "r²SCAN+rVV10, from cells of slightly less and more volume with the shape and atoms relaxed, at 0 K", "program": "dft", "known_error": "In our tests of r²SCAN on nine mostly stiff crystals without moments, the gap's dE/d ln V was on average 1.0 eV from the measured one and its dE/dP 7 meV per GPa, though a soft crystal's error per GPa can be many times that."}, "caution": "Some of these results are doubtful; see the notes after them.", "values": {"gap_slope_with_pressure_meV_per_GPa": 15.1, "gap_slope_with_log_volume_eV": -0.78, "least_direct_gap_slope_with_log_volume_eV": -1.02, "hydrostatic_bulk_modulus_GPa": 51.5}, "structure": {"cell": {"a": 4.826, "c": 7.761}, "sites": [["Ca", "2a", 0, 0, 0], ["Ag", "2b", "1/3", "2/3", 0.1828], ["Bi", "2b", "1/3", "2/3", 0.7842]], "relaxed_in": "r²SCAN+rVV10", "starting_structure": "a calculated one from the Materials Project"}, "ground_state": {"method": "r²SCAN+rVV10", "program": "dft", "energy_above_hull_meV_per_atom": 0, "band_gap_eV": 0.09, "band_gap_with_spin_orbit_eV": 0.0, "magnetic_order": "none"}, "notes_on_the_results": {"notes": ["With 1% less and more volume (steps of 0.01 in ln V), and the shape and atoms relaxed, the pressure changes by +0.53 and −0.50 GPa, which is a bulk modulus of 51.5 GPa. Each 1% of volume changes a by 0.26% and c by 0.48%.", "The r²SCAN+rVV10 gap changes by +9 meV when squeezed and by −7 meV when stretched, so dE/d ln V is −0.78 eV and dE/dP is 15.1 meV per GPa.", "The least direct gap changes by +11 meV when squeezed and by −9 meV when stretched, so its dE/d ln V is −1.02 eV and its dE/dP is 19.7 meV per GPa.", "A slope of under 1 eV in the volume is within the method's error, so even its sign is unsure.", "Spin–orbit coupling closes the gap in r²SCAN+rVV10, so these values, which leave it out, may be far off.", "The remaining notes are on the crystal's structure and ground state.", "In r²SCAN+rVV10, a gap as narrow as this crystal's is often half the real one, or less."]}, "run_times": {"this_property": ["r²SCAN+rVV10 relaxation in a fixed cell, 5 runs (6 atoms, 320 k-points): from 12 s (1 step) to 18 s (2 steps) on 4 vCPUs (AMD EPYC), summing to 79 s.", "r²SCAN+rVV10 single point with band energies, 3 runs (6 atoms, 196 k-points, bands at 90 k-points): 26 to 27 s each on 4 vCPUs (Intel Xeon), summing to 79 s.", "Together these used 11 vCPU-minutes."]}}